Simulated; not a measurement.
{"material": "Na(110) on BaO-ended BaTiO₃(001) (cubic perovskite structure)", "family": "metal films on oxides and halides", "design": {"metal": "Na(110)", "substrate": "BaTiO3(001):BaO"}, "interface": "Na(110) on BaO-ended BaTiO₃(001) (cubic perovskite structure)", "metal_structure": "bcc", "model": "A clean film on a clean face, at 0 K. It is strained to a common cell with at least six of its atoms to a layer, and never to a smaller one or a multiple of that, even where the two lattices match, so it usually meets the face at many different sites. The work of adhesion is the work to part them, or twice the metal's surface energy if that is less. The contact angle follows from it by the Young–Dupré equation.", "method": "r²SCAN+rVV10 with PAW at 450 eV, in the DFT code. The learned potential PET-MAD searched for the face's reconstruction and the film's placing, and DFT relaxed the lowest that it found, with the ceramic's lower half held and the film's outer layers rigid. There is no dipole correction. Each material's crystal and surface energy, and an insulator's band edges, were calculated once beforehand, and aren't among this design's timed runs.", "check_against_measurements": {"summary": "The work of adhesion was compared with published wetting, mostly read at second hand (Harding 1970, Ogino 1973, Li 1992, Gladkikh 2015, and others). Nearly all is of liquid drops, whose works were divided by 0.78, the median ratio of the liquids' measured tensions to the calculated surface energies. On 46 pairs, changes were 0.73 J/m² off, against 0.84 for predicting none, but changes of substrate alone were no better than predicting none, and Fe, Co and Ni on silica came out about 1 J/m² too low. So the least change is supported only for a change of metal. A single contact angle, fitted to all pairs, does better, at 0.60. Pairs that reacted in the laboratory were left out, though some are allowed here, such as Ti on MgO. The angle was not scored, and the height and the barrier are unchecked. Three pairs that were found later, on Y₂O₃ and BaTiO₃, were missed by 0.4 to 0.6 J/m², and leave those figures nearly as they are. Only 16 of the listed crystals were compared, so the rest are unchecked, as are films of Sb, Bi and compounds.", "properties": {"work of adhesion": {"bar": "missed, with an error in a change of 0.73 J/m² where at most 0.45 was allowed, and 73% of signs right where 80% were needed", "least_change_taken_as_resolved": "0.8 J/m²"}}, "failed": {"a work of adhesion's change between two substrates": "an error in a change of 0.68 J/m², against a bar of 0.45 and 0.60 for predicting no change"}}, "known_limit": "The work to part is the strained film's, while the metal's surface energy is the unstrained one. The contact angle, the cap on the work of adhesion and any interface energy therefore mix the two, and may be biased where the strain changes the film's area by over 5%, as it does in this cell. The size of that bias wasn't calculated.", "warnings": ["A barrier below about 1 eV may be no barrier at all, since r²SCAN's Fermi level stops near its own conduction edge, which lies up to 0.8 eV below HSE06's.", "There is no Hubbard U, and no spin unless the metal is a magnet, so electrons that pass to the oxide's cations are poorly described."], "caution": "Some of these results are doubtful; see the notes after them.", "work_of_adhesion_J_per_m2": 0.35, "work_to_part_J_per_m2": 0.35, "work_to_part_before_sides_relax_J_per_m2": 0.51, "work_to_part_by_PET_MAD_J_per_m2": 0.21, "given_back_as_sides_relax_J_per_m2": {"film": 0.13, "ceramic": 0.02}, "contact_angle_degrees": 70, "metal_surface_energy_J_per_m2": 0.26, "ceramic_surface_energy_mean_of_both_faces_J_per_m2": 1.28, "first_layer_above_highest_ceramic_atom_angstrom": 2.84, "first_layer_to_nearest_ceramic_atom": {"Na–Ba": {"least_angstrom": 3.59, "mean_angstrom": 3.82, "film_atoms": 8, "film_atoms_near_the_least": 6, "near_means_within_angstrom": 0.35}, "Na–O": {"least_angstrom": 2.34, "mean_angstrom": 3.05, "film_atoms": 8, "film_atoms_near_the_least": 6, "near_means_within_angstrom": 0.35}, "Na–Ti": {"least_angstrom": 4.27, "mean_angstrom": 4.92, "film_atoms": 8, "film_atoms_near_the_least": 6, "near_means_within_angstrom": 0.35}}, "in_the_top_angstrom_of_a_cell_of_the_bare_face": "1 O and 1 Ba", "area_angstrom2": 95.2, "film_principal_strains": [0.0035, -0.0539], "angle_as_laid_between_film_shortest_in_plane_bond_and_face_shortest_repeat_degrees": 8.1, "k_mesh": [5, 2, 1], "electron_barrier_with_HSE06_edges_eV": 0.31, "ceramic_HSE06_gap_on_its_mesh_eV": 3.25, "barrier_range_over_the_middle_atoms_eV": 0.14, "barrier_definition": "The bulk's HSE06 conduction edge, lined up on the electrostatic potential at the slab's middle atoms, less the slab's r²SCAN+rVV10 Fermi level. The range is the span of those atoms' line-ups. That span is between single sites of a thin, relaxed slab, and isn't the mean's error. In 173 test designs the innermost atoms alone moved the mean by at most about 0.25 eV.", "bulk_HSE06_and_r2SCAN_edges_seconds_on_16_CPUs": 14, "structure_relaxed_by_PET_MAD": {"cell_angstrom": [[3.982, 3.982, 0.0], [-11.947, 11.947, 0.0], [0.0, 0.0, 33.006]], "elements": ["Ba", "Ba", "Ba", "Ba", "Ba", "Ba", "O", "O", "O", "O", "O", "O", "Ti", "Ti", "Ti", "Ti", "Ti", "Ti", "O", "O", "O", "O", "O", "O", "O", "O", "O", "O", "O", "O", "Ba", "Ba", "Ba", "Ba", "Ba", "Ba", "O", "O", "O", "O", "O", "O", "Ti", "Ti", "Ti", "Ti", "Ti", "Ti", "O", "O", "O", "O", "O", "O", "O", "O", "O", "O", "O", "O", "Ba", "Ba", "Ba", "Ba", "Ba", "Ba", "O", "O", "O", "O", "O", "O", "Ti", "Ti", "Ti", "Ti", "Ti", "Ti", "O", "O", "O", "O", "O", "O", "O", "O", "O", "O", "O", "O", "Na", "Na", "Na", "Na", "Na", "Na", "Na", "Na", "Na", "Na", "Na", "Na", "Na", "Na", "Na", "Na", "Na", "Na", "Na", "Na", "Na", "Na", "Na", "Na", "Na", "Na", "Na", "Na", "Na", "Na", "Na", "Na"], "positions_angstrom": [[-3.993, 11.943, 15.4], [-7.988, 11.957, 15.386], [0.005, 7.946, 15.386], [-3.991, 7.959, 15.401], [-7.976, 15.928, 15.38], [-0.005, 3.975, 15.379], [-5.958, 5.971, 15.485], [-5.977, 9.972, 15.485], [-1.978, 1.992, 15.5], [-1.974, 5.97, 15.5], [-9.959, 9.972, 15.502], [1.992, 2.005, 15.501], [-2.022, 9.939, 13.546], [-6.003, 9.938, 13.546], [1.964, 5.959, 13.538], [-2.023, 5.962, 13.545], [-5.998, 13.918, 13.546], [-9.982, 13.923, 13.538], [-3.966, 9.959, 13.547], [-7.954, 9.963, 13.546], [0.021, 5.976, 13.544], [-3.961, 5.974, 13.546], [-7.952, 13.945, 13.545], [0.016, 1.996, 13.542], [-5.969, 7.977, 13.547], [-5.972, 11.965, 13.546], [-1.984, 3.989, 13.545], [-1.984, 7.971, 13.546], [-9.952, 11.964, 13.546], [1.997, 3.994, 13.542], [-7.969, 7.961, 11.474], [-7.968, 11.944, 11.473], [-3.988, 3.98, 11.473], [-3.988, 7.962, 11.474], [-0.003, -0.004, 11.472], [-0.005, 3.981, 11.472], [-5.969, 5.975, 11.52], [-5.972, 9.96, 11.519], [-1.987, 1.993, 11.52], [-1.986, 5.975, 11.521], [-9.954, 9.96, 11.522], [1.994, 1.995, 11.521], [-5.974, 5.974, 9.522], [-5.974, 9.956, 9.522], [-1.991, 1.991, 9.522], [-1.991, 5.974, 9.522], [-9.956, 9.956, 9.522], [1.991, 1.991, 9.522], [-3.982, 9.956, 9.522], [-7.965, 9.956, 9.522], [0.0, 5.974, 9.522], [-3.982, 5.974, 9.522], [-7.965, 13.938, 9.522], [0.0, 1.991, 9.522], [-5.974, 7.965, 9.522], [-5.974, 11.947, 9.522], [-1.991, 3.982, 9.522], [-1.991, 7.965, 9.522], [-9.956, 11.947, 9.522], [1.991, 3.982, 9.522], [-7.955, 7.974, 7.445], [-7.955, 11.956, 7.445], [-3.973, 3.991, 7.445], [-3.973, 7.974, 7.445], [-11.938, 11.956, 7.445], [0.009, 3.991, 7.445], [-2.004, 9.943, 7.501], [-5.986, 9.943, 7.501], [1.979, 5.961, 7.501], [-2.004, 5.961, 7.501], [-5.986, 13.925, 7.501], [-9.968, 13.925, 7.501], [-5.898, 6.048, 5.63], [-5.898, 10.03, 5.63], [-1.915, 2.065, 5.63], [-1.915, 6.048, 5.63], [-9.88, 10.03, 5.63], [-9.88, 14.012, 5.63], [-4.084, 9.892, 5.5], [-8.066, 9.892, 5.5], [-0.102, 5.91, 5.5], [-4.084, 5.91, 5.5], [-8.066, 13.875, 5.5], [-0.102, 1.928, 5.5], [-6.037, 7.863, 5.5], [-6.037, 11.845, 5.5], [-2.054, 3.88, 5.5], [-2.054, 7.863, 5.5], [-10.019, 11.845, 5.5], [1.928, 3.88, 5.5], [-1.94, 1.935, 17.899], [-1.892, 5.873, 17.898], [-5.875, 5.867, 17.803], [-4.016, 8.0, 19.623], [-7.929, 7.926, 19.643], [-6.088, 10.06, 17.804], [-10.059, 10.055, 17.903], [1.929, 2.049, 17.901], [-0.136, 0.164, 20.895], [0.172, 3.841, 20.898], [-3.581, 3.615, 20.476], [-2.466, 6.488, 21.923], [-6.098, 6.123, 21.797], [-5.824, 9.827, 21.803], [-9.453, 9.487, 21.927], [-8.329, 12.341, 20.481], [-1.712, 1.783, 24.53], [-1.215, 5.268, 24.53], [-4.699, 4.77, 24.53], [-4.201, 8.255, 24.53], [-7.686, 7.757, 24.53], [-7.188, 11.242, 24.53], [-10.673, 10.744, 24.53], [1.772, 2.281, 24.53], [-0.219, 0.29, 27.506], [0.279, 3.775, 27.506], [-3.206, 3.277, 27.506], [-2.708, 6.761, 27.506], [-6.193, 6.264, 27.506], [-5.695, 9.748, 27.506], [-9.179, 9.25, 27.506], [-8.682, 12.735, 27.506]]}, "structure_relaxed_by_DFT": {"cell_angstrom": [[3.982, 3.982, 0.0], [-11.947, 11.947, 0.0], [0.0, 0.0, 33.006]], "elements": ["Ba", "Ba", "Ba", "Ba", "Ba", "Ba", "O", "O", "O", "O", "O", "O", "Ti", "Ti", "Ti", "Ti", "Ti", "Ti", "O", "O", "O", "O", "O", "O", "O", "O", "O", "O", "O", "O", "Ba", "Ba", "Ba", "Ba", "Ba", "Ba", "O", "O", "O", "O", "O", "O", "Ti", "Ti", "Ti", "Ti", "Ti", "Ti", "O", "O", "O", "O", "O", "O", "O", "O", "O", "O", "O", "O", "Ba", "Ba", "Ba", "Ba", "Ba", "Ba", "O", "O", "O", "O", "O", "O", "Ti", "Ti", "Ti", "Ti", "Ti", "Ti", "O", "O", "O", "O", "O", "O", "O", "O", "O", "O", "O", "O", "Na", "Na", "Na", "Na", "Na", "Na", "Na", "Na", "Na", "Na", "Na", "Na", "Na", "Na", "Na", "Na", "Na", "Na", "Na", "Na", "Na", "Na", "Na", "Na", "Na", "Na", "Na", "Na", "Na", "Na", "Na", "Na"], "positions_angstrom": [[-3.974, 11.933, 15.368], [-7.97, 11.947, 15.366], [0.014, 7.942, 15.367], [-3.98, 7.955, 15.368], [-7.961, 15.919, 15.361], [0.004, 3.97, 15.362], [-5.959, 5.961, 15.445], [-5.992, 9.977, 15.444], [-1.984, 1.986, 15.465], [-1.983, 5.968, 15.461], [-9.968, 9.97, 15.46], [1.979, 2.004, 15.464], [-1.976, 9.918, 13.52], [-5.963, 9.925, 13.52], [2.004, 5.938, 13.521], [-1.981, 5.939, 13.525], [-5.958, 13.905, 13.526], [-9.945, 13.907, 13.521], [-3.988, 9.962, 13.507], [-7.978, 9.964, 13.501], [-0.002, 5.978, 13.506], [-3.982, 5.977, 13.501], [-7.977, 13.946, 13.506], [-0.008, 1.997, 13.502], [-5.975, 7.981, 13.506], [-5.978, 11.969, 13.501], [-1.991, 3.995, 13.506], [-1.991, 7.976, 13.501], [-9.96, 11.968, 13.505], [1.988, 3.999, 13.502], [-7.963, 7.959, 11.461], [-7.964, 11.943, 11.46], [-3.979, 3.974, 11.46], [-3.98, 7.958, 11.461], [0.003, -0.007, 11.46], [0.001, 3.976, 11.46], [-5.974, 5.975, 11.478], [-5.976, 9.959, 11.478], [-1.992, 1.993, 11.479], [-1.99, 5.973, 11.477], [-9.961, 9.961, 11.476], [1.988, 1.995, 11.479], [-5.974, 5.974, 9.522], [-5.974, 9.956, 9.522], [-1.991, 1.991, 9.522], [-1.991, 5.974, 9.522], [-9.956, 9.956, 9.522], [1.991, 1.991, 9.522], [-3.982, 9.956, 9.522], [-7.965, 9.956, 9.522], [0.0, 5.974, 9.522], [-3.982, 5.974, 9.522], [-7.965, 13.938, 9.522], [0.0, 1.991, 9.522], [-5.974, 7.965, 9.522], [-5.974, 11.947, 9.522], [-1.991, 3.982, 9.522], [-1.991, 7.965, 9.522], [-9.956, 11.947, 9.522], [1.991, 3.982, 9.522], [-7.955, 7.974, 7.445], [-7.955, 11.956, 7.445], [-3.973, 3.991, 7.445], [-3.973, 7.974, 7.445], [-11.938, 11.956, 7.445], [0.009, 3.991, 7.445], [-2.004, 9.943, 7.501], [-5.986, 9.943, 7.501], [1.979, 5.961, 7.501], [-2.004, 5.961, 7.501], [-5.986, 13.925, 7.501], [-9.968, 13.925, 7.501], [-5.898, 6.048, 5.63], [-5.898, 10.03, 5.63], [-1.915, 2.065, 5.63], [-1.915, 6.048, 5.63], [-9.88, 10.03, 5.63], [-9.88, 14.012, 5.63], [-4.084, 9.892, 5.5], [-8.066, 9.892, 5.5], [-0.102, 5.91, 5.5], [-4.084, 5.91, 5.5], [-8.066, 13.875, 5.5], [-0.102, 1.928, 5.5], [-6.037, 7.863, 5.5], [-6.037, 11.845, 5.5], [-2.054, 3.88, 5.5], [-2.054, 7.863, 5.5], [-10.019, 11.845, 5.5], [1.928, 3.88, 5.5], [-1.922, 1.921, 17.878], [-1.899, 5.885, 17.897], [-5.851, 5.858, 17.784], [-4.067, 8.063, 19.656], [-7.871, 7.888, 19.648], [-6.082, 10.072, 17.782], [-10.04, 10.046, 17.895], [1.927, 2.055, 17.877], [-0.102, 0.12, 20.777], [0.113, 3.887, 20.783], [-3.676, 3.697, 20.335], [-2.492, 6.503, 21.934], [-6.106, 6.134, 21.845], [-5.823, 9.834, 21.842], [-9.431, 9.46, 21.933], [-8.256, 12.26, 20.334], [-1.713, 1.778, 24.561], [-1.215, 5.263, 24.561], [-4.7, 4.765, 24.561], [-4.202, 8.25, 24.561], [-7.686, 7.752, 24.561], [-7.189, 11.236, 24.561], [-10.673, 10.739, 24.561], [1.772, 2.276, 24.561], [-0.22, 0.285, 27.537], [0.278, 3.77, 27.537], [-3.206, 3.272, 27.537], [-2.708, 6.756, 27.537], [-6.193, 6.258, 27.537], [-5.695, 9.743, 27.537], [-9.18, 9.245, 27.537], [-8.682, 12.73, 27.537]]}, "notes_on_the_results": {"warnings": ["The first layer's atoms have moved sideways against one another by 0.9 Å in rms, so that layer has turned or rearranged under the rest of the film, and the results are for that structure. In PET-MAD this placing takes 0.21 J/m² to part, against a median of 0.16 for all 16."]}, "run_times": ["search of a film's placings with PET-MAD (122 atoms): 155 s on 16 vCPUs (AMD EPYC).", "r²SCAN+rVV10 relaxation of a slab, 5 runs (32 to 122 atoms): 23 to 531 s each on 16 vCPUs (AMD EPYC).", "r²SCAN+rVV10 levels of a slab (122 atoms): 102 s on 16 vCPUs (AMD EPYC)."]}